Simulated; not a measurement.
{"formula": "C5H8IN3", "space_group": "P2_1/c", "property": "band gap", "method": {"name": "HSE06, without phonons or spin–orbit coupling, but for the values that name the coupling", "program": "dft", "known_error": ""}, "notes": ["The change that spin–orbit coupling makes to the gap is from HSE06 made self-consistent with it."], "values": {"band_gap_eV": 2.76, "gap_type": "direct", "valence_top_at": "Γ", "conduction_bottom_at": "Γ", "least_direct_gap_eV": 2.76, "band_gap_with_spin_orbit_eV": 2.6, "least_direct_gap_with_spin_orbit_eV": 2.6}, "structure": {"cell": {"a": 6.882, "b": 13.16, "c": 10.755, "beta": 129.46}, "sites": [["C", "4e", 0.0536, 0.1154, 0.3094], ["C", "4e", 0.0729, 0.5975, 0.1325], ["C", "4e", 0.1023, 0.2461, 0.5195], ["C", "4e", 0.1719, 0.648, 0.96], ["C", "4e", 0.2205, 0.2365, 0.9517], ["H", "4e", 0.037, 0.0619, 0.2262], ["H", "4e", 0.0339, 0.6247, 0.8345], ["H", "4e", 0.1297, 0.206, 0.1111], ["H", "4e", 0.2, 0.5345, 0.1681], ["H", "4e", 0.2602, 0.7189, 0.9674], ["H", "4e", 0.3136, 0.5892, 0.0298], ["H", "4e", 0.3522, 0.0949, 0.0515], ["H", "4e", 0.4329, 0.1379, 0.9359], ["N", "4e", 0.0432, 0.6649, 0.0266], ["N", "4e", 0.1968, 0.1971, 0.3484], ["N", "4e", 0.358, 0.1523, 0.9908], ["I", "4e", 0.3651, 0.5794, 0.697]], "relaxed_in": "r²SCAN+rVV10", "starting_structure": "a measured one from the Crystallography Open Database"}, "ground_state": {"method": "r²SCAN+rVV10", "program": "dft", "energy_above_hull_meV_per_atom": 190, "band_gap_eV": 2.07, "band_gap_with_spin_orbit_eV": 1.94, "magnetic_order": "none"}, "run_times": {"this_property": ["HSE06 single point with band energies (68 atoms, 12 k-points, bands at 7 k-points): 50 s on 32 vCPUs (Intel Xeon).", "HSE06 single point (68 atoms, 6 k-points): 18 s on 16 vCPUs (AMD EPYC).", "HSE06+SOC single point (68 atoms, 6 k-points): 2.8 min on 32 vCPUs (Intel Xeon).", "Together these used 2.0 vCPU-hours."]}}